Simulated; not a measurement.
{"formula": "Pd2PtSn", "space_group": "F-43m", "property": "plasma frequency and Fermi velocity", "method": {"name": "r²SCAN", "program": "The DFT code and BoltzTraP2 26.3.1", "known_error": "In our tests on 28 metals, its plasma frequencies missed the measured ones by 13% in the median and were mostly too high, most of all in the magnets Fe and FeSn, at 1.7 and 2.6 times the measured."}, "notes": ["BoltzTraP2 interpolated the bands from 120 irreducible k-points. The sums over the Fermi surface are at 300 K, without spin–orbit coupling. The plasma frequency is Drude's, unscreened. All electrons are taken to have one mean free path λ, which isn't calculated. Correlations that make electrons heavier are left out."], "values": {"plasma_frequency_eV": 7.08, "rms_fermi_velocity_1e5_m_per_s": 8.79, "resistivity_times_mean_free_path_1e-16_ohm_m2": 8.64}, "structure": {"cell": {"a": 6.377}, "sites": [["Pd", "4a", 0, 0, 0], ["Pd", "4c", 0.25, 0.25, 0.25], ["Pt", "4b", 0.5, 0.5, 0.5], ["Sn", "4d", 0.75, 0.75, 0.75]], "relaxed_in": "r²SCAN", "starting_structure": "a calculated one from the Alexandria database"}, "ground_state": {"method": "r²SCAN", "program": "dft", "energy_above_hull_meV_per_atom": 63, "magnetic_order": "none"}, "notes_on_the_results": {"notes": ["On their own k-mesh, these sums have 0.40 states per eV and atom at the Fermi level.", "The remaining notes are on the crystal's structure and ground state.", "The crystal lies 63 meV per atom above another structure of this formula, one from Alexandria in space group P4/mmm."]}, "run_times": {"this_property": ["r²SCAN single point with band energies, 3 runs (4 atoms, 9×9×9 k-mesh): from 6 s (bands at 120 k-points) to 28 s (bands at 320 k-points) on 4 vCPUs (Intel Xeon), summing to 42 s.", "BoltzTraP2, band interpolation and Boltzmann transport, 2 runs (4 atoms, 3 bands): 6 s (47 irreducible k-points) and 6 s (120 irreducible k-points) on 4 vCPUs (AMD EPYC).", "Together these used 3.6 vCPU-minutes."]}}